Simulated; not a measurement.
{"formula": "Mn(SO4)F", "space_group": "P-1", "property": "band gap", "method": {"name": "HSE06, without phonons or spin–orbit coupling", "program": "dft", "known_error": "In our tests on 44 magnetic insulators of 3d metals, HSE06 missed the measured gap, mostly an edge of absorption, by 0.7 eV on average, and was usually too wide."}, "notes": ["The least direct gap is taken within one spin.", "HSE06's band edges were sought on its k-mesh, at points where the ground state's bands lie at or near their edges, and where its own levels pointed to a narrower gap. So a place that symmetry doesn't fix is usually taken from those bands, and is only rough.", "Excitations within a partly filled d shell can absorb light far below this gap.", "Coordinates of k are in the reciprocal axes of the conventional cell.", "The remaining notes are on the crystal's structure and ground state.", "r²SCAN+U can choose the wrong magnetic order, or give one to a crystal that really has none."], "caution": "The crystal's structure or ground state is in some doubt; see the notes after the results.", "values": {"band_gap_eV": 2.92, "gap_type": "indirect", "valence_top_at": "Γ", "conduction_bottom_at": "near k = (−0.53, 0.37, 0.24)", "least_direct_gap_eV": 3.0, "least_direct_gap_at": "near k = (0.48, −0.17, 0.06)", "sizes_of_the_largest_moments_within_atomic_spheres_μB": {"Mn": 3.39}}, "structure": {"cell": {"a": 5.035, "b": 5.305, "c": 7.36, "alpha": 110.17, "beta": 109.55, "gamma": 92.02}, "sites": [["Mn", "1a", 0, 0, 0], ["Mn", "1h", 0.5, 0.5, 0.5], ["S", "2i", 0.1357, 0.4305, 0.7559], ["O", "2i", 0.1595, 0.2888, 0.8954], ["O", "2i", 0.1511, 0.6536, 0.4141], ["O", "2i", 0.2023, 0.73, 0.8685], ["O", "2i", 0.354, 0.3525, 0.6594], ["F", "2i", 0.3161, 0.1382, 0.2426]], "relaxed_in": "r²SCAN+U (U = 1.7 eV on Mn)", "starting_structure": "a guess, made by putting other elements into another crystal's structure, and relaxing or resizing it with learned potentials"}, "ground_state": {"method": "r²SCAN+U", "program": "dft", "energy_above_hull_meV_per_atom": 0, "band_gap_eV": 1.37, "magnetic_order": "ferromagnetic"}, "notes_on_the_results": {"notes": ["Both edges belong to the majority spin.", "The remaining notes are on the crystal's structure and ground state.", "The crystal's relaxation moved far from the starting structure."]}, "run_times": {"this_property": ["HSE06 single point with band energies (14 atoms, 48 k-points, bands at 9 k-points, spin-polarised): 34 s on 16 vCPUs (AMD EPYC)."]}}